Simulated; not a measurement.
{"property": "XPS core-level shifts at a defect", "host": "bixbyite Y₂O₃", "formula": "Y2O3", "space_group": "Ia-3", "defect": "Ca on a site of Y next to Zr on a site of Y", "symbol": "Ca_Y–Zr_Y(0)", "charge": 0, "series": ["Core-level shifts of Ca in bixbyite Y₂O₃", "Core-level shifts of Zr in bixbyite Y₂O₃", "Core-level shifts of the host's atoms around a guest on a site of Y next to Zr on a site of Y in bixbyite Y₂O₃"], "method": "Every value is calculated by DFT, and not measured, in the plane-wave PAW program VASP 6.6.1. The cell has 160 sites, on a lattice from r²SCAN in our DFT code, with one mean-value k-point, a cutoff of 410 eV and the PAW files Ca_sv, O, Y_sv and Zr_sv. The start is the lowest state of this charge in an earlier search of many sites, shapes and spins, in r²SCAN and HSE06. Its relaxation is in the meta-GGA r²SCAN, as a closed shell. That state's bonds, charges and core levels are used to choose at most three atoms, within 5.5 Å of the defect. On that structure, r²SCAN, the screened hybrid HSE06 and the GGA PBEsol give each one's binding energy as the difference of two total energies (ΔSCF), without and with a whole core hole. Its electron leaves the cell, the valence electrons relax, and the atoms and the other core electrons are held. The hole has no spin, and there is no spin–orbit coupling. Such an energy holds a constant of the PAW file, so only its shift is given, from a reference in the same supercell. Our own code aligns each cell with the perfect one by its far atoms' core levels, and takes out the potential of a charged defect's images, as Kumagai and Oba's point charges (Phys. Rev. B 89, 195205) in the crystal's calculated static permittivity. Bader charges are from critic2, with the smooth valence density summed in the whole density's basins, so they can differ from all-electron ones. The warm-ups start from neutral atoms' density, which in a charged cell draws a harmless warning from VASP's mixer (BRMIX).", "definitions": "A positive shift is to a higher binding energy. It's that between two peaks of one sample, with one Fermi level, in the limit of few defects. A defect that moves the Fermi level also moves all the peaks together, which isn't counted. A charged defect's own potential is counted, with no screening by free carriers or by a nearby defect of the other sign. The initial-state part is from the Kohn–Sham core level in the ground state, and the screening part is the rest, which is negative where the electrons screen the hole better than at the reference. The final state is the one that an SCF with a closed shell reached, and there are no satellites, widths or intensities. Few atoms lie beside a dilute defect, so a shift doesn't show that its peak could be seen. A small v is a vacancy.", "lab_check": "This method missed its lab check, whose mark was a mean miss of 25%. On 36 shifts of a host's atom with one or two known bonds changed, r²SCAN's mean miss was 0.63 eV, or 56% of the measured shifts' mean size (59% in HSE06 and 52% in PBEsol). Of the 34 that were measured at 0.3 eV or more, it gave 33 the right sign and 1 almost no shift, but it gave the smaller shift of Si–H in silicon the wrong sign. All are lines of O, C, Si, Ge or As, so no metal's line was checked, and none was measured at a lone defect in a bulk crystal. They are of the same bond at a surface, at an interface or in a film, where its strain, screening and charge differ. Our shift was too large in 13 of the 14 where our defect was charged (mostly O–H), and too small in 15 of the 22 where it was neutral. On 6 shifts between two forms of a guest, mostly in heavily doped or implanted samples, r²SCAN's mean miss was 2.55 eV (89%), with every sign right. Most of that miss is from two shifts in SiO₂ between forms of opposite charge, which it made about 2.5 times too large.", "known_error": "In our tests in r²SCAN, a cell about twice as large moved 35 shifts at 16 charged defects by a mean 0.02 eV (1.5% of their mean size) and at most 0.08, and 12 shifts at 6 neutral ones by a mean 0.04 eV (6%) and at most 0.15, at a deep defect in silicon. A cutoff of 600 eV with harder PAW files for the light elements moved 20 shifts by a mean 0.01 eV (0.7%). Like atoms' core levels in the perfect cells differ by up to 0.04 eV, and mostly by under 0.01, so a shift of under 0.1 eV means little. Searching 61 defects again, with three times the random moves, found a lower state at 7 of their 183 stable charges (4%).", "lines": [{"line": "Ca 2p", "atom": "Ca1", "which": "the defect's own Ca", "neighbours_in_r²SCAN": "6 O at 2.35 to 2.46 Å", "Bader_charge_in_r²SCAN_e": 1.57, "against": "the line of Ca_Y(-1) in the same crystal", "shift_eV": {"r²SCAN": 0.38, "HSE06": 0.39, "PBEsol": 0.36}, "agreement_between_methods": "The three methods agree on the sign. They span 0.03 eV, or 8% of their mean size.", "parts_in_r²SCAN_eV": {"initial_state": 0.37, "screening": 0.01}, "alignment_and_images_included_in_r²SCAN_eV": 0.27, "reference_sites_in_r²SCAN": [{"neighbours": "6 O at 2.37 Å", "Bader_charge_e": 1.57}]}, {"line": "Zr 3d", "atom": "Zr2", "which": "the defect's own Zr", "neighbours_in_r²SCAN": "6 O at 2.06 to 2.23 Å", "Bader_charge_in_r²SCAN_e": 2.61, "against": "the line of Zr_Y(+1) in the same crystal", "shift_eV": {"r²SCAN": -0.36, "HSE06": -0.37, "PBEsol": -0.35}, "agreement_between_methods": "The three methods agree on the sign. They span 0.02 eV, or 6% of their mean size.", "parts_in_r²SCAN_eV": {"initial_state": -0.37, "screening": 0.01}, "alignment_and_images_included_in_r²SCAN_eV": -0.24, "reference_sites_in_r²SCAN": [{"neighbours": "6 O at 2.11 to 2.21 Å", "Bader_charge_e": 2.61}]}, {"line": "O 1s", "atom": "O3", "which": "the O whose bonds the defect changes most, or one of several such, which is on or near a site of its own, 2.1 Å from the nearest part of the defect", "neighbours_in_r²SCAN": "1 Zr at 2.06 Å, 2 Y at 2.28 to 2.37 Å and 1 Ca at 2.46 Å", "Bader_charge_in_r²SCAN_e": -1.42, "against": "the line of O in the perfect crystal", "shift_eV": {"r²SCAN": 0.16, "HSE06": 0.17, "PBEsol": 0.14}, "agreement_between_methods": "The three methods agree on the sign. They span 0.03 eV, or 19% of their mean size.", "parts_in_r²SCAN_eV": {"initial_state": 0.23, "screening": -0.07}, "alignment_and_images_included_in_r²SCAN_eV": 0.03, "reference_sites_in_r²SCAN": [{"neighbours": "4 Y at 2.25 to 2.33 Å", "Bader_charge_e": -1.47}]}], "structure_in_r²SCAN": {"shape": "One Ca lies on a 6-fold site of Y, with 6 O at 2.35 to 2.46 Å. One Zr lies on a 6-fold site of Y, with 6 O at 2.06 to 2.23 Å. Those two atoms are 3.50 Å apart. The site of Y that holds Ca is of kind 1 of 2, which has 6 O at 2.28 Å in the perfect crystal. The site of Y that holds Zr is of kind 2 of 2, which has 6 O at 2.25 to 2.33 Å in the perfect crystal.", "largest_force_eV_per_Å": 0.03, "nearest_and_most_shifted_atoms": {"columns": "atom, x, y and z (Å from the defect's middle), Bader charge (e), and initial-state shift (eV; Ca 2p, O 1s, Y 3d and Zr 3d) from its own site in the perfect crystal, or for one of the defect's own atoms from its reference", "rows": ["Ca1 -0.006 -1.323 -1.147 +1.57 +0.37", "Zr2 0.007 1.324 1.147 +2.61 -0.37", "O3 -1.340 -0.103 0.515 -1.42 +0.23", "O4 0.952 0.263 2.725 -1.44 +0.35", "O5 -0.959 2.426 2.705 -1.44 +0.33", "O6 1.311 2.874 0.442 -1.44 +0.35", "O7 1.433 0.169 0.013 -1.43 +0.07", "O8 -1.401 2.569 -0.058 -1.45 +0.24", "O9 1.412 -2.417 -2.674 -1.46 -0.34", "O10 -1.545 -2.731 -2.238 -1.46 -0.33", "O11 1.100 -2.839 0.276 -1.46 -0.30", "O12 -1.106 0.228 -2.536 -1.46 -0.29", "Y13 -2.302 -1.312 -3.777 +2.20 -0.15", "Y14 2.283 -1.316 1.490 +2.20 +0.01", "Y15 -0.008 -3.956 -3.441 +2.20 -0.14", "Y16 2.635 -3.618 -1.144 +2.19 -0.15"]}, "references": {"Ca_Y(-1)": "One Ca lies on a 6-fold site of Y, with 6 O at 2.37 Å. The site of Y that holds Ca is of kind 1 of 2, which has 6 O at 2.28 Å in the perfect crystal.", "Zr_Y(+1)": "One Zr lies on a 6-fold site of Y, with 6 O at 2.11 to 2.21 Å. The site of Y that holds Zr is of kind 2 of 2, which has 6 O at 2.25 to 2.33 Å in the perfect crystal."}, "primitive_cell_Å": ["5.3045 5.3045 5.3045", "5.3045 -5.3045 -5.3045", "-5.3045 5.3045 -5.3045"], "supercell_matrix": [[-1, 1, 0], [0, -1, 1], [1, 2, 1]], "nearest_image_Å": 15}, "run_times": ["r²SCAN relaxation in VASP, with core levels and a triplet's single point, 3 runs (160 atoms): 1,080 to 1,628 s each on 16 vCPUs (AMD EPYC).", "r²SCAN relaxation of the perfect cell in VASP, with core levels and Bader charges (160 atoms): 566 s on 16 vCPUs (AMD EPYC).", "r²SCAN single point in VASP, and its Bader charges in critic2, 4 runs (160 atoms): 398 to 779 s each on 16 vCPUs (AMD EPYC, Intel Xeon).", "r²SCAN single points without a core hole and with each, in VASP, from a semilocal warm-up, 4 runs (160 atoms): 780 to 1,609 s each on 16 vCPUs (AMD EPYC, Intel Xeon).", "HSE06 single point without a core hole, in VASP, from a semilocal warm-up, 4 runs (160 atoms): 3,050 to 3,844 s each on 16 vCPUs (AMD EPYC).", "HSE06 single point with a core hole, in VASP, from a semilocal warm-up, 6 runs (160 atoms): 2,647 to 5,346 s each on 16 vCPUs (AMD EPYC, Intel Xeon).", "PBEsol single points without a core hole and with each, in VASP, from a semilocal warm-up, 4 runs (160 atoms): 494 to 1,546 s each on 16 vCPUs (AMD EPYC, Intel Xeon).", "PBEsol single point without a core hole, in VASP, from a semilocal warm-up (160 atoms): 256 s on 16 vCPUs (AMD EPYC)."]}